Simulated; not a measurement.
{"formula": "TlHg2UF6", "space_group": "Fm-3m", "property": "band gap", "method": {"name": "HSE06, without phonons or spin–orbit coupling", "program": "dft", "known_error": "We have no test on such magnets, and in our tests on four magnetic dioxides of actinides HSE06 missed the measured gap by 0.3 eV on average."}, "notes": ["The least direct gap is taken within one spin.", "Spin–orbit coupling, which is left out, may narrow this gap.", "In our tests on 202 insulators with thallium, it took 0.15 eV off the gap in the median, and up to 1.0.", "The remaining notes are on the crystal's structure and ground state.", "The ground state's moments on uranium are the spins alone, without the orbital moments that spin–orbit coupling brings. The real moments on uranium, and their order, may be quite different, or they may vanish.", "r²SCAN+U can choose the wrong magnetic order, or give one to a crystal that really has none."], "caution": "The crystal's structure or ground state is in some doubt; see the notes after the results.", "structure": {"cell": {"a": 9.83}, "sites": [["Tl", "4a", 0, 0, 0], ["Hg", "8c", 0.25, 0.25, 0.25], ["U", "4b", 0.5, 0.5, 0.5], ["F", "24e", 0.288, 0, 0]], "relaxed_in": "r²SCAN+U (U = 1 eV on uranium)", "starting_structure": "a calculated one from the Alexandria database"}, "values": {"band_gap_eV": 2.81, "gap_type": "indirect, but nearly direct", "valence_top_at": "Γ", "conduction_bottom_at": "X", "least_direct_gap_eV": 2.83, "least_direct_gap_at": "Γ", "band_gap_with_spin_orbit_eV": null, "sizes_of_the_largest_moments_within_atomic_spheres_μB": {"U": 0.86}}, "ground_state": {"method": "r²SCAN+U", "program": "dft", "energy_above_hull_meV_per_atom": 86, "band_gap_eV": 2.28, "band_gap_with_spin_orbit_eV": 2.03, "magnetic_order": "ferromagnetic", "kind_of_order_is_decided_in_this_method": false}, "notes_on_the_results": {"notes": ["Both edges belong to the majority spin.", "HSE06 with spin–orbit coupling isn't set up here for magnets. The change that the coupling makes in r²SCAN+U would leave a gap of 2.56 eV, but what it does to this partly filled shell there needn't hold in HSE06.", "The remaining notes are on the crystal's structure and ground state.", "The magnetic order is undecided, since the lowest states are too close to rank with confidence.", "The gap depends on the order: in r²SCAN+U and on the same k-points, another state, with opposed spins and no net moment, has a gap that is 0.06 eV wider."]}, "run_times": {"this_property": ["HSE06 single point with band energies, 2 runs (10 atoms, 3×3×3 k-mesh, bands at 3 k-points, spin-polarised): 61 to 65 s each on 16 vCPUs (Intel Xeon).", "PBEsol+U single point, 2 runs (10 atoms, 16 k-points, spin-polarised): 10 s each on 4 vCPUs (Intel Xeon).", "PBEsol+U search for the lowest filling of the orbitals (10 atoms, 16 k-points, spin-polarised, light settings): 44 s on 4 vCPUs (Intel Xeon).", "Together these used 38 vCPU-minutes."]}}